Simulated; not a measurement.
{"property": "capture of carriers at a defect's level", "host": "wurtzite AlN", "formula": "AlN", "space_group": "P6_3mc", "defect": "B on a site of Al next to a vacancy of Al", "symbol": "B_Al–v_Al", "level": "(-2/-3)", "series": ["Capture at the levels of B_Al–v_Al in wurtzite AlN", "Capture at the (-2/-3) level of B_Al in wurtzite AlN, alone and with a neighbouring defect", "Capture at the (-2/-3) level of v_Al in wurtzite AlN, alone and with a neighbouring defect"], "method": "Every value is calculated by DFT, and not measured, in our plane-wave PAW DFT code. Each is under its method's name: the screened hybrid HSE06; DD-r²SCAN, which is r²SCAN with a share of 1/ε∞ = 0.236 of unscreened exact exchange; the middle-range hybrid HISS; or plain r²SCAN, whose gap is too narrow. The cell has 160 sites, on r²SCAN's lattice, with one mean-value k-point and smooth cutoffs centred on 480 eV (HSE06 and HISS) and 510 eV (DD-r²SCAN and r²SCAN). Each charge's start came from a search of many sites, shapes and spins in r²SCAN and HSE06, on an earlier build. HSE06 relaxed those starts. To find two states that a downhill path joins, one charge's structure is then given the other charge and relaxed. Each method relaxed both states at those spins, and followed each along the line through the minima, with closed shells kept unpolarised. Lower electronic states were searched for at both minima's structures, and not at the other points. The points take a looser SCF tolerance than the default, which moved a test's energy by under 0.2 meV. Where the carrier leaves its orbital on the defect, the difference of the two curves is extended as a straight line. Levels have Kumagai and Oba's correction (Phys. Rev. B 89, 195205), and count from that method's own band edges. The ions beyond the cell are added, as a second vibration that a point charge displaces, to the relaxation energies, Huang–Rhys factors, light, barriers and cross-sections. Cross-sections follow Alkauskas, Yan and Van de Walle (Phys. Rev. B 90, 075202), on each method's anharmonic curves. All take HSE06's electron–phonon coupling with the bands within 26 meV of the edge, uncorrected for the cell's charge, and a point charge's Sommerfeld factor at HSE06's harmonic mean mass. That analysis is by our own code. There is no spin–orbit coupling, dispersion term, vibrational entropy or narrowing of the gap by vibrations.", "lab_check": {"result": "This kind missed most of the marks that were set before it was compared with measurements. Only its levels passed. The figures are HSE06's, mostly for Si, Ge and GaN, and no gate oxide or silicon nitride was checked.", "levels": "Passed in HSE06 and DD-r²SCAN, and missed in the other two. 55 of 57 were found, and missed by 0.13 eV on average (10% of the gap), and by up to 0.67. DD-r²SCAN's missed by 0.13, HISS's by 0.18 and r²SCAN's by 0.28. Differences within a host missed by 0.14 eV, which is 90% of their mean size, though those over 0.2 eV had the right sign in 93% of pairs. The only three in oxides (Ga₂O₃ and ZnO) were all about 0.4 eV too shallow (34 to 71% of their depth). HSE06's gaps of GaN and AlN are 8% too narrow, and the other hybrids' 5 to 16% too wide. Oxides' gaps may be further off.", "relaxation_energies": "Missed. 20 were too large by 0.17 eV on average (53% of the measured mean), as an offset and not a factor, and the other hybrids' were larger still. In GaN about 0.07 eV of that comes from how the measured ones are defined. Changes within a host were good to 28%, and those over 0.1 eV had the right sign in 96% of pairs. Ten phonon energies were 37% too low, largely as they leave out the ions beyond the cell.", "light": "Missed. All 16 energies were too low, by 0.45 eV on average (17%; DD-r²SCAN's missed by 12% and HISS's by 11%) and by up to 1.3 in ZnO, though changes over 0.2 eV within a host all had the right sign. Ten widths in GaN were within 11% on average, but their order was unreliable.", "cross_sections": "Missed badly. 30 of 44 got a value. The 16 that release under three times their relaxation energy were off by a median factor of 10, and by up to 10⁵. The other 14 were off by a median factor of about 6,000, and by up to 10¹⁰ or more, nearly all too low, as were all 7 at attractive centres.", "barriers": "Missed. The cross-sections' own had a value for only 11, which missed by 0.02 eV on average, or as much as their size. Of the 16 classical barriers on the curves, 8 were under 0.1 eV, and the rest were 0.12 to 2.3 eV. So a high barrier or a small cross-section here doesn't show that the real capture is slow."}, "known_error": "A random sample, of 69 levels of 25 defects, was repeated in HSE06 in a cell about twice as large, at one k-point. In gaps over 2 eV the levels moved by 0.3% of the gap on average, the relaxation energies by 1.5% of their mean and the barriers by 5% of theirs. In narrower gaps those were 1.3%, 7% and 27%, the last mostly in a few cases. Cross-sections typically moved under twofold, but at worst by over 10⁵ (in Ge). By the later, fuller set of those repeats, about one in nine distances between the minima, and one in seven Huang–Rhys factors, moved by 10% or more. Searching 26 crossings in all coordinates changed their barriers by about 20% of their mean, and lowered 5 by over 0.1 eV. In a small cell, VASP's HSE06 repeated 172 sums of the two relaxation energies to 0.3% of their mean in the wider gaps, and to 0.5% in the narrower. In one more it ended in another electronic state, and was 55% higher. A barrier that rests on an extended curve is rough. Searching 61 defects again, with three times the random moves, found a lower state at 7 of their 183 stable charges (4%).", "definitions": "Q is the mass-weighted distance along the straight line from the higher charge's minimum (x = 0) to the lower's (x = 1). A charge's relaxation energy is its energy at the other's structure above its own minimum. Its phonon energy is from the cell's curvature along Q about that minimum, and its Huang–Rhys factor counts the phonons in its relaxation. A barrier on the curves is the least classical energy at which the two states meet, with the carrier at its band's edge. Tunnelling or a crossing off the line can make a real activation energy far lower, and a repulsive centre's field adds to it. Marcus's is (released − λ)²/4λ, for the mean relaxation energy λ, where the two are within twofold. A capture is inverted if it releases more than the final charge's relaxation energy. Light's energies are vertical ones, between the level and that band's edge. They're given where they lie in the gap and both charges keep the carrier on the defect, and don't show that it glows. A width is at half height, for a Gaussian. It takes one vibration along the line for all those in the cell, and so is narrower than they would give wherever soft and stiff ones both take part. A cross-section is for direct capture by many phonons alone, into one final structure, and is the coefficient over √(3kT/m), with the density-of-states mass. It leaves out capture through excited or hydrogen-like states, other vibrations, Auger capture and light, so a real one can be far larger. The carrier is taken to be in its band, though many oxides trap holes by themselves. A host's atom between the sites, with an empty site beside it, has sometimes just swung aside by about 1 Å, with its bonds whole. A small v is a vacancy.", "notes_with_values_in_HSE06_unless_they_name_another_method": ["Some of these results are doubtful; see the notes after them."], "band_gap_eV": {"HSE06": 5.59, "DD-r²SCAN": 6.65, "HISS": 6.62, "r²SCAN": 4.91}, "level_above_valence_band_eV": {"HSE06": 3.04, "DD-r²SCAN": 3.59, "HISS": 3.58, "r²SCAN": 2.53}, "distance_between_the_minima_u½Å": {"HSE06": 1.28, "DD-r²SCAN": 1.29, "HISS": 1.29, "r²SCAN": 1.21}, "longest_move_of_an_atom_Å": {"HSE06": 0.12, "DD-r²SCAN": 0.12, "HISS": 0.13, "r²SCAN": 0.12}, "part_of_each_relaxation_energy_from_ions_beyond_the_cell_eV": 0.2, "states": [{"charge": -2, "net_spin_μB": 1, "structure_in_HSE06": "One B lies on a 4-fold site of Al, with 4 N at 1.59 to 1.67 Å. A 4-fold site of Al is empty, 3.17 Å from the B.", "relaxation_energy_eV": {"HSE06": 0.79, "DD-r²SCAN": 0.9, "HISS": 0.96, "r²SCAN": 0.58}, "phonon_energy_meV": {"HSE06": 57, "DD-r²SCAN": 60, "HISS": 61, "r²SCAN": 54}, "Huang_Rhys_factor": {"HSE06": 12.0, "DD-r²SCAN": 14.0, "HISS": 14.0, "r²SCAN": 8.8}}, {"charge": -3, "net_spin_μB": 0, "structure_in_HSE06": "One B lies on a 4-fold site of Al, with 4 N at 1.51 to 1.74 Å. A 4-fold site of Al is empty, 3.11 Å from the B.", "relaxation_energy_eV": {"HSE06": 0.89, "DD-r²SCAN": 0.95, "HISS": 0.98, "r²SCAN": 0.8}, "phonon_energy_meV": {"HSE06": 61, "DD-r²SCAN": 63, "HISS": 65, "r²SCAN": 60}, "Huang_Rhys_factor": {"HSE06": 13.0, "DD-r²SCAN": 14.0, "HISS": 14.0, "r²SCAN": 12.0}}], "electron_capture": {"reaction": "B_Al–v_Al(-2) + e⁻ → B_Al–v_Al(-3)", "centre": "repulsive", "energy_released_eV": {"HSE06": 2.55, "DD-r²SCAN": 3.06, "HISS": 3.03, "r²SCAN": 2.38}, "Marcus's_barrier_eV": {"HSE06": 0.87, "DD-r²SCAN": 1.23, "HISS": 1.09, "r²SCAN": 1.04}, "emitted_light_eV": {"HSE06": 1.66, "DD-r²SCAN": 2.11, "HISS": 2.05, "r²SCAN": 1.58}, "its_width_at_0_K_eV": {"HSE06": 0.59, "DD-r²SCAN": 0.61, "HISS": 0.62, "r²SCAN": 0.57}, "absorbed_light_that_frees_the_carrier_eV": {"HSE06": 3.34, "DD-r²SCAN": 3.96, "HISS": 3.99, "r²SCAN": 2.96}, "direct_multiphonon_cross_section_at_300_K_cm²": {"HSE06": "under 1e-24", "DD-r²SCAN": "under 1e-24", "HISS": "under 1e-24", "r²SCAN": "under 1e-24"}, "in_HSE06": {"coupling_eV_per_u½Å": 0.003, "coupling_taken_at": "B_Al–v_Al(-3)", "Sommerfeld_factor_at_300_K": 0.00012}}, "hole_capture": {"reaction": "B_Al–v_Al(-3) + h⁺ → B_Al–v_Al(-2)", "centre": "attractive", "energy_released_eV": {"HSE06": 3.04, "DD-r²SCAN": 3.59, "HISS": 3.58, "r²SCAN": 2.53}, "barrier_rests_on_an_extended_curve_in": "DD-r²SCAN and HISS", "barrier_on_the_curves_eV": {"HSE06": "not found, as too few points count", "r²SCAN": "not found, as the level stops moving"}, "Marcus's_barrier_eV": {"HSE06": 1.44, "DD-r²SCAN": 1.91, "HISS": 1.76, "r²SCAN": 1.22}, "emitted_light_eV": {"HSE06": 2.25, "DD-r²SCAN": 2.69, "HISS": 2.63, "r²SCAN": 1.95}, "its_width_at_0_K_eV": {"HSE06": 0.49, "DD-r²SCAN": 0.58, "HISS": 0.61, "r²SCAN": 0.42}, "absorbed_light_that_frees_the_carrier_eV": {"HSE06": 3.93, "DD-r²SCAN": 4.54, "HISS": 4.57, "r²SCAN": 3.33}, "doubts_on_the_cross_section": "An attractive centre often captures much faster through its hydrogen-like states.", "direct_multiphonon_cross_section_at_300_K_cm²": {"DD-r²SCAN": "under 1e-24", "HISS": 1.4e-24}, "in_HSE06": {"coupling_eV_per_u½Å": 0.037, "coupling_taken_at": "B_Al–v_Al(-2)", "Sommerfeld_factor_at_300_K": 47.0}}, "agreement_between_methods": {"the_level_lies": {"in the gap's upper half": "HSE06, DD-r²SCAN, HISS and r²SCAN"}, "the_lower_barrier_on_the_curves_is": {"the electron's": "DD-r²SCAN and HISS"}, "the_electron's_capture_is": {"inverted": "HSE06, DD-r²SCAN, HISS and r²SCAN"}, "the_hole's_capture_is": {"inverted": "HSE06, DD-r²SCAN, HISS and r²SCAN"}, "range_of_λ_among_the_hybrids_as_percent_of_its_mean": 14}, "atoms_in_HSE06": {"orbital_that_takes_the_carrier": "By Löwdin's projections at x = 0.5 and one k-point, which can make like atoms differ, it has 69% on N1 (mostly p) and 8% on N4 (mostly p), and 1% on the half of the atoms that is furthest from the defect.", "bonds_and_near_distances_that_change_most_Å_from_-2_to_-3": ["N7–Al3 2.567 → 2.351", "N7–N5 3.480 → 3.588", "Al2–N1 1.934 → 1.834", "Al1–N1 1.945 → 1.845", "N6–N7 3.499 → 3.591", "N3–B1 1.656 → 1.741", "N1–B1 1.586 → 1.507", "Al3–N8 2.014 → 2.092", "N1–N7 3.572 → 3.620"], "shortest_distances_between_a_vacancy's_neighbours_Å": ["N–N 3.43 → 3.45 (3.11 in the perfect crystal)", "N–N 3.50 → 3.50 (3.11 in the perfect crystal)", "N–N 3.48 → 3.59 (3.07 in the perfect crystal)", "N–N 3.50 → 3.59 (3.07 in the perfect crystal)", "N–N 3.57 → 3.62 (3.07 in the perfect crystal)", "N–N 3.76 → 3.71 (3.11 in the perfect crystal)"], "columns": "atom | place at x = 0, in Å from the defect's middle | move to x = 1, in Å | moments at x = 0 and 1, in μB | Bader charges likewise", "nearest_atoms": ["B1 | -1.58 0.01 0.02 | 0.06 -0.09 -0.04 | 0.02 0.00 | 2.19 2.17", "N1 | -0.44 -0.90 -0.60 | 0.05 0.00 0.03 | 0.71 0.00 | -1.72 -2.37", "N2 | -1.54 -0.01 1.67 | 0.00 -0.01 0.01 | 0.00 0.00 | -2.40 -2.40", "N3 | -1.54 1.57 -0.54 | 0.00 0.01 -0.01 | 0.00 0.00 | -2.39 -2.38", "N4 | -2.93 -0.80 -0.55 | -0.05 0.00 0.01 | 0.07 0.00 | -2.34 -2.39", "N5 | 1.59 1.95 -0.66 | 0.02 0.03 0.00 | 0.02 0.00 | -2.41 -2.42", "N6 | 3.32 -1.01 -0.66 | 0.01 0.00 0.01 | 0.01 0.00 | -2.41 -2.42", "N7 | 1.58 -0.02 2.21 | 0.01 0.01 0.12 | 0.01 0.00 | -2.42 -2.44", "Al1 | 0.01 -0.85 -2.49 | -0.01 0.00 0.12 | 0.03 0.00 | 2.48 2.47", "Al2 | 0.01 -2.68 0.01 | -0.03 0.07 -0.03 | 0.03 0.00 | 2.48 2.48", "Al3 | 1.58 -0.01 4.78 | 0.00 0.00 -0.10 | 0.00 0.00 | 2.48 2.49", "N8 | 1.59 -0.02 6.79 | 0.00 0.00 -0.02 | 0.00 0.00 | -2.48 -2.47"]}, "curves_in_HSE06": {"columns": "x | Q in u½Å | the cell's energy in eV above its own minimum, of B_Al–v_Al(-2) | of B_Al–v_Al(-3). Brackets mark a point that the curve leaves out, as one charge's electrons are changing their state there or before it, and a dash one that wasn't obtained.", "points": ["-2.04 | -2.61 | 2.595 | 5.772", "-1.49 | -1.90 | 1.396 | 3.973", "-0.47 | -0.60 | 0.141 | 1.453", "0.00 | 0.00 | 0.000 | 0.689", "0.25 | 0.32 | 0.039 | 0.393", "0.50 | 0.64 | 0.157 | 0.177", "0.75 | 0.96 | 0.348 | 0.045", "1.00 | 1.28 | 0.591 | 0.000", "1.44 | 1.84 | (0.921) | 0.147", "1.89 | 2.41 | – | 0.612", "2.33 | 2.98 | – | 1.415", "2.78 | 3.55 | – | 2.619"]}, "host_crystal": {"primitive_cell_Å": ["3.1071 0.0000 0.0000", "-1.5536 2.6908 0.0000", "0.0000 0.0000 4.9789"], "supercell_matrix": [[-4, 0, 0], [1, -2, 2], [2, 5, 0]], "nearest_image_Å": 12.4, "means_over_directions_in_r²SCAN": {"optical_permittivity": 4.24, "static_permittivity": 8.23, "mean_longitudinal_optical_phonon_meV": 113}, "masses_of_one_band_and_valley_in_HSE06": {"electron": {"density_of_states": 0.3, "harmonic_mean": 0.3}, "hole": {"density_of_states": 1.6, "harmonic_mean": 0.64}}}, "notes_on_the_results": {"notes_with_values_in_HSE06_unless_they_name_another_method": ["In r²SCAN the level stops moving along the line before it reaches the valence band. An excited state, which an extended curve may follow, or other motions could still take it there, so this doesn't show that holes are captured slowly.", "In r²SCAN the carrier moves to other atoms on the way to the valence band, and the curves follow it. Its first orbital might still reach the band."]}, "run_times": ["HSE06 relaxation and search for lower electronic states in our DFT code, 3 runs (159 atoms): 18 to 29 s each on one H100.", "HSE06 in our DFT code: both charges' relaxations, the points of both curves, and the searches for lower electronic states (159 atoms): 108 s on one H100.", "HSE06 relaxation of the perfect supercell, and band edges in the primitive cell, in our DFT code (160 atoms): 16 s on one H200.", "HSE06 electron–phonon couplings with the band edges in our DFT code (159 atoms): 82 s on one H100.", "DD-r²SCAN in our DFT code: both charges' relaxations, the points of both curves, and the searches for lower electronic states (159 atoms): 146 s on one H100.", "DD-r²SCAN relaxation of the perfect supercell, and band edges in the primitive cell, in our DFT code (160 atoms): 17 s on one H200.", "HISS in our DFT code: both charges' relaxations, the points of both curves, and the searches for lower electronic states (159 atoms): 160 s on one H100.", "HISS relaxation of the perfect supercell, and band edges in the primitive cell, in our DFT code (160 atoms): 34 s on one H200.", "r²SCAN in our DFT code: both charges' relaxations, the points of both curves, and the searches for lower electronic states (159 atoms): 528 s on 32 vCPUs (AMD EPYC 9755).", "r²SCAN relaxation of the perfect supercell, and band edges in the primitive cell, in our DFT code (160 atoms): 12 s on one H200."]}